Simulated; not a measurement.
{"formula": "Fe5Co6Zn", "space_group": "Immm", "property": "plasma frequency and Fermi velocity", "method": {"name": "r²SCAN", "program": "The DFT code and BoltzTraP2 26.3.1", "known_error": "In our tests on 28 metals, its plasma frequencies missed the measured ones by 13% in the median and were mostly too high, most of all in the magnets Fe and FeSn, at 1.7 and 2.6 times the measured."}, "notes": ["BoltzTraP2 interpolated the bands from 1734 irreducible k-points. The sums over the Fermi surface are at 300 K, without spin–orbit coupling. The plasma frequency is Drude's, unscreened. All electrons are taken to have one mean free path λ, which isn't calculated. Correlations that make electrons heavier are left out.", "These are the figures of the magnetic order that is given, and can change much with that order.", "The remaining notes are on the crystal's structure and ground state.", "r²SCAN puts the magnetic metals Cr, Fe and Co too low in energy beside many of their compounds, so one that has been made can seem unstable, most of all where that element is among its competing phases.", "r²SCAN can give a metal moments that are too large, or that the real one lacks, and can choose the wrong order."], "values": {"plasma_frequency_eV": 5.73, "rms_fermi_velocity_1e5_m_per_s": 9.95, "resistivity_times_mean_free_path_1e-16_ohm_m2": 15.6, "lowest_plasma_frequency_eV": 5.6, "highest_plasma_frequency_eV": 5.81, "resistivity_times_mean_free_path_along_best_axis_1e-16_ohm_m2": 15.2, "resistivity_times_mean_free_path_along_worst_axis_1e-16_ohm_m2": 16.1, "spin_polarisation_of_current_percent": 100}, "structure": {"cell": {"a": 4.003, "b": 5.676, "c": 12.017}, "sites": [["Fe", "2a", 0, 0, 0], ["Fe", "4i", 0, 0, 0.3362], ["Fe", "4j", 0.5, 0, 0.167], ["Co", "4h", 0, 0.2589, 0.5], ["Co", "8l", 0, 0.2453, 0.1701], ["Zn", "2d", 0.5, 0, 0.5]], "relaxed_in": "r²SCAN", "starting_structure": "a calculated one from the Alexandria database"}, "ground_state": {"method": "r²SCAN", "program": "dft", "energy_above_hull_meV_per_atom": 7, "magnetic_order": "ferromagnetic"}, "notes_on_the_results": {"notes": ["The plasma frequency is 5.81 eV along a, 5.78 along c and 5.60 along b, with a root mean square of 5.73.", "The resistivity times λ is 15.2 × 10⁻¹⁶ Ω m² along c, 15.4 along a and 16.1 along b, with a harmonic mean of 15.6.", "The mean plasma frequency is 5.73 eV for the majority spin and 0.11 eV for the minority spin, which add in squares. In these sums the two spins have 0.14 and 0.00 states per eV and atom. With one relaxation time, the current's spin polarisation is 100%, in favour of the majority spin."]}, "run_times": {"this_property": ["r²SCAN single point with band energies, 13 runs (12 atoms, 576 k-points, spin-polarised): from 22 s (bands at 289 k-points) to 58 s (bands at 98 k-points) on 16 vCPUs (AMD EPYC), summing to 7.5 min.", "BoltzTraP2, band interpolation and Boltzmann transport, 4 runs (12 atoms): from 25 s (12 bands, 98 irreducible k-points) to 40 s (13 bands, 1,734 irreducible k-points) on 4 vCPUs (Intel Xeon), summing to 2.0 min.", "Together these used 2.1 vCPU-hours."]}}